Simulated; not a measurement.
{"formula": "NbO(PO4)", "space_group": "Pna2_1", "property": "Seebeck coefficient against doping and temperature", "of": {"carriers": "holes"}, "method": {"name": "Boltzmann equation at a constant relaxation time, on HSE06's bands with spin–orbit coupling, as our own script fitted them to its levels and r²SCAN's", "program": "The DFT code and BoltzTraP2 26.3.1", "known_error": "In our only tests with gaps over 1 eV in r²SCAN, on three oxides and TiCoSb, whose gaps reach 2.2 eV, it fell short of all 14 measured coefficients, typically by a third. Our checks add no k-points between the lines that a note describes, so a value can occasionally be off by several times what they show, above all where many bands cross near an edge, as in a supercell."}, "notes": ["Each mass is that of one parabolic band with as many holes and the same conductivity or Seebeck coefficient.", "The values without an axis are for grains of all orientations side by side.", "While one sign of carrier conducts, the coefficient depends on how the relaxation time changes with energy, and not on its length. The second set of values has scattering in proportion to the density of states, which in doped crystals missed measurements by more, nearly always falling short, and sometimes had the wrong sign.", "Doping only moves the Fermi level in the static crystal's bands, which is crude at 10²¹ per cm³. Phonon drag and polarons are left out, and whether the crystal can be so doped or so heated isn't calculated.", "The remaining notes are on the crystal's structure and ground state.", "The gap in r²SCAN is typically 20 to 30% too narrow, by our tests."], "caution": "Some of these results are doubtful; see the notes after them.", "values": {"net_doping_per_cm3": [1e+18, 1e+19, 1e+20, 1e+21], "seebeck_coefficient_microvolt_per_K": {"300 K": [700, 502, 304, 110], "600 K": [755, 556, 358, 160], "900 K": [791, 593, 394, 198]}, "seebeck_coefficient_with_scattering_by_density_of_states_microvolt_per_K": {"300 K": [687, 488, 292, 114], "600 K": [747, 548, 350, 151], "900 K": [772, 574, 375, 174]}, "seebeck_coefficient_by_axis_microvolt_per_K": {"a": {"300 K": [677, 479, 280, 76], "600 K": [779, 580, 384, 216], "900 K": [894, 696, 499, 319]}, "b": {"300 K": [656, 458, 259, 62], "600 K": [730, 532, 335, 152], "900 K": [793, 595, 398, 212]}, "c": {"300 K": [712, 514, 315, 119], "600 K": [757, 559, 360, 158], "900 K": [782, 584, 385, 184]}}, "conductivity_over_relaxation_time_1e18_per_ohm_m_s": {"300 K": [0.01, 0.1, 1.0, 9.0], "600 K": [0.0083, 0.083, 0.82, 7.5], "900 K": [0.0067, 0.067, 0.67, 6.1]}, "conductivity_over_relaxation_time_by_axis_1e18_per_ohm_m_s": {"a": {"300 K": [0.0016, 0.016, 0.16, 1.2], "600 K": [0.0012, 0.012, 0.12, 1.1], "900 K": [0.0013, 0.013, 0.13, 1.4]}, "b": {"300 K": [0.0056, 0.055, 0.53, 3.3], "600 K": [0.0033, 0.033, 0.32, 2.6], "900 K": [0.0026, 0.026, 0.25, 2.3]}, "c": {"300 K": [0.023, 0.23, 2.3, 22], "600 K": [0.02, 0.2, 2.0, 19], "900 K": [0.016, 0.16, 1.6, 15]}}, "fermi_level_below_the_valence_band_top_eV": {"300 K": [-0.16, -0.1, -0.03, 0.05], "600 K": [-0.36, -0.24, -0.12, 0.02], "900 K": [-0.58, -0.4, -0.22, -0.02]}, "conductivity_mass_in_electron_masses": {"300 K": [2.8, 2.8, 2.8, 3.1], "600 K": [3.4, 3.4, 3.4, 3.8], "900 K": [4.2, 4.2, 4.2, 4.6]}, "seebeck_mass_in_electron_masses": {"300 K": [4.9, 4.9, 4.9, 4.0], "600 K": [3.8, 3.8, 3.7, 3.3], "900 K": [3.3, 3.3, 3.3, 3.1]}, "highest_power_factor_over_relaxation_time_1e10_W_per_m_K2_s": {"300 K": 13, "600 K": 20, "900 K": 24}, "doping_at_that_power_factor_per_cm3": {"300 K": 4e+20, "600 K": 7e+20, "900 K": 1e+21}, "seebeck_coefficient_at_that_power_factor_microvolt_per_K": {"300 K": 177, "600 K": 186, "900 K": 198}, "gap_of_these_bands_eV": 3.89}, "structure": {"cell": {"a": 11.329, "b": 6.703, "c": 5.35}, "sites": [["Nb", "4a", 0.0624, 0.1676, 0], ["P", "4a", 0.154, 0.4716, 0.4895], ["O", "4a", 0.005, 0.017, 0.2723], ["O", "4a", 0.082, 0.6652, 0.5008], ["O", "4a", 0.1221, 0.3363, 0.7078], ["O", "4a", 0.1329, 0.3696, 0.2394], ["O", "4a", 0.2147, 0.0272, 0.0063]], "relaxed_in": "r²SCAN", "starting_structure": "a calculated one from the Materials Project"}, "ground_state": {"method": "r²SCAN", "program": "dft", "energy_above_hull_meV_per_atom": 0, "magnetic_order": "none"}, "notes_on_the_results": {"notes": ["The bands are r²SCAN's, corrected by a fit to HSE06's own levels at 36 k-points. Near the edges the fit misses a point that is left out of it by about 2 meV, on average.", "The bands have a gap of 3.89 eV, against a gap of 2.90 eV in r²SCAN with spin–orbit coupling.", "Within 0.3 eV of their top, the valence bands have maxima at the zone-boundary point k = (0.5, 0.5, 0) (one valley, shared by 2 bands), at Γ (one valley, 0.01 eV lower), at a point near k = (0, 0.37, 0) (2 valleys, 0.18 eV lower), at the zone-boundary point k = (0, 0.5, 0) (one valley, in one spin–orbit branch, 0.24 eV lower) and further off at other points. Here k is in the reciprocal axes of the conventional cell. Valleys with a barrier of under 15 meV between them count as one. Where the coupling parts the spins, a valley that is named for a point may lie beside it. Where two bands cross, the interpolation can make the crossing look like a valley.", "The sums count the calculated bands' states within 1.2 eV of the band edges, with BoltzTraP2's limit on the Fermi function's argument (fd._FD_XMAX) set to 60. For the second set, our script finds the mean squared velocity at each energy in bins of 0.005 meV, on up to eight randomly shifted k-meshes.", "BoltzTraP2 interpolated the bands from 379 k-points that symmetry leaves distinct, and misses further points near the edges by about 1 meV. The crystal's lattice planes lie up to 11.3 Å apart, so each k-point near a band edge was put on a line of 12 across the zone, at right angles to those planes. As a check, the sums were repeated with lines of half as many, and with a Fourier series that is smoother from one line to the next, each time with other random shifts. That changes the given tables of Seebeck coefficients and conductivities by 4% or less, with a coefficient's size taken as at least 86 μV/K and at most 500.", "The highest power factor is sought among the dopings of 10¹⁷ to 10²¹ per cm³ that give the coefficient the carriers' own sign, and leave the Fermi level within 0.5 eV of the gap. At 900 K it is still rising at one of those limits."]}, "run_times": {"this_property": ["r²SCAN+SOC single point with band energies, 8 runs (28 atoms, 24 k-points): from 12 s (bands at 6 k-points) to 2.2 min (bands at 55 k-points) on 16 vCPUs, summing to 9.3 min.", "Gaussian-process model of a hybrid's correction to the bands, 3 runs: 2 to 3 s each on 4 vCPUs (AMD EPYC), summing to 8 s.", "HSE06+SOC single point with band energies, 4 runs (28 atoms, 12 k-points, light settings): from 2.6 min to 4.3 min (both of those: bands at 6 k-points) on 32 vCPUs (Intel Xeon), summing to 14 min.", "r²SCAN+SOC single point with band energies, 2 runs (28 atoms, 24 k-points, bands at 64 k-points): 3.2 to 4.7 min each on 16 vCPUs (Intel Xeon).", "BoltzTraP2, band interpolation and Boltzmann transport, 3 runs (28 atoms, 40 bands): from 29 s (300 irreducible k-points) to 31 s (379 irreducible k-points) on 4 vCPUs (AMD EPYC), summing to 91 s.", "BoltzTraP2, band interpolation and search for valleys (28 atoms, 40 bands, 257 irreducible k-points): 3 s on 4 vCPUs (AMD EPYC).", "Together these used 12 vCPU-hours."]}}